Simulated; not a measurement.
{"formula": "Bi2ZnNiO6", "space_group": "P2_1/c", "property": "plasma frequency and Fermi velocity", "method": {"name": "r²SCAN+U (U = 2.4 eV on Ni)", "program": "The DFT code and BoltzTraP2 26.3.1", "known_error": "In our tests on 28 metals, its plasma frequencies missed the measured ones by 13% in the median and were mostly too high, most of all in the magnets Fe and FeSn, at 1.7 and 2.6 times the measured."}, "notes": ["BoltzTraP2 interpolated the bands from 1189 irreducible k-points. The sums over the Fermi surface are at 300 K, without spin–orbit coupling. The plasma frequency is Drude's, unscreened. All electrons are taken to have one mean free path λ, which isn't calculated. Correlations that make electrons heavier are left out.", "These figures depend on the U, and this method can leave a real Mott insulator metallic.", "These are the figures of the magnetic order that is given, and can change much with that order.", "The remaining notes are on the crystal's structure and ground state.", "r²SCAN+U can choose the wrong magnetic order, or give one to a crystal that really has none."], "caution": "Some of these results are doubtful; see the notes after them.", "values": {"plasma_frequency_eV": 0.29, "rms_fermi_velocity_1e5_m_per_s": 1.01, "resistivity_times_mean_free_path_1e-16_ohm_m2": 650, "lowest_plasma_frequency_eV": 0.24, "highest_plasma_frequency_eV": 0.33, "resistivity_times_mean_free_path_along_best_axis_1e-16_ohm_m2": 547, "resistivity_times_mean_free_path_along_worst_axis_1e-16_ohm_m2": 878}, "structure": {"cell": {"a": 5.349, "b": 5.682, "c": 9.408, "beta": 123.74}, "sites": [["Bi", "4e", 0.2178, 0.058, 0.7335], ["Zn", "2a", 0, 0, 0], ["Ni", "2d", 0.5, 0, 0.5], ["O", "4e", 0.1287, 0.1788, 0.4543], ["O", "4e", 0.2339, 0.6965, 0.4198], ["O", "4e", 0.3898, 0.0646, 0.257]], "relaxed_in": "r²SCAN+U (U = 2.4 eV on Ni)", "starting_structure": "a calculated one from the Open Quantum Materials Database"}, "ground_state": {"method": "r²SCAN+U", "program": "dft", "energy_above_hull_meV_per_atom": 89, "magnetic_order": "antiferromagnetic"}, "notes_on_the_results": {"notes": ["The plasma frequency is 0.33 eV at 3° from a, 0.29 along b and 0.24 at 3° from the normal to the ab plane, with a root mean square of 0.29. On their own k-mesh, these sums have 0.037 states per eV and atom at the Fermi level.", "The resistivity times λ is 547 × 10⁻¹⁶ Ω m² at 2° from a, 606 along b and 878 at 2° from the normal to the ab plane, with a harmonic mean of 650.", "In this method it has few carriers, whose number rests on a slight overlap of the bands, so these figures are only rough.", "The remaining notes are on the crystal's structure and ground state.", "The crystal comes out as a metal with its U, which suits insulators: a U favours moments, and an order of charges or orbitals that would open a gap can be missed."]}, "run_times": {"this_property": ["r²SCAN+U single point with band energies, 7 runs (20 atoms, 378 k-points, spin-polarised): from 68 s (bands at 146 k-points) to 1.9 min (bands at 397 k-points) on 16 vCPUs (AMD EPYC), summing to 11 min.", "BoltzTraP2, band interpolation and Boltzmann transport, 3 runs (20 atoms, 10 bands): from 3 s (146 irreducible k-points) to 7 s (1,189 irreducible k-points) on 4 vCPUs, summing to 14 s.", "Together these used 2.9 vCPU-hours."]}}